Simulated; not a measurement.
{"film": "amorphous InGaZnO₄ of low density (4.75 g/cm³)", "defect": "one H in an oxygen vacancy", "series": "Single H atoms in oxygen vacancies in amorphous InGaZnO₄ of low density (4.75 g/cm³), from site to site", "method": "Plane-wave PAW DFT in our DFT code, at the one k-point (¼, ¼, ¼) and at the film's own fixed lattice. r²SCAN found the structures, with the middle of a smooth cutoff at 330 eV in the searches and then at 540 eV. HSE06, DD-PBE0 and HISS are single points at those structures, at 510 eV. DD-PBE0 has 1/ε∞ = 0.337 of exact exchange, by the film's calculated ε∞, and HISS is a double range-separated hybrid. An even number of electrons was relaxed without spin, and then tested for a lower magnetic state in r²SCAN, but in the hybrids only at saddles with a narrow gap. \"HSE06, relaxed\" is no single point, but has each structure converged again in HSE06. At each charge DFT relaxed starting structures about the site, and for a full shell that stayed there a learned potential proposed more. The lowest form at the site was taken, which needn't be the lowest in the cell. Where hops were searched, it then settled, step by step, into any lower minimum that it reaches with its electrons kept, either over less than 0.2 eV or, if that minimum is no hop away, by a way no higher than its lowest hop. Values are for the settled form unless they say otherwise. Only forms with the H on metal were searched, and a hydroxyl beside trapped electrons may lie lower. Further electrons count as the defect's if a metal within 4.2 Å of the H has a good share of them, so their trap may be a new bond beside it. Some starts at −1 moved metals or an O by 1 to 3 Å to make room for one, and how fast such a form arises is unknown. The learned potential followed up only the first round of those starts, and only where that gave a new or lower form. A formation energy has the Fermi level at the conduction edge, counts O from ½O₂ and H from ½H₂ at rest, and has Kumagai and Oba's correction for a charge's images. A level (q/q′) is the Fermi level at which those charges tie. Levels are counted from the same method's conduction edge in the perfect cell, with its atoms at rest, so a negative one is in the gap and a positive one in the band. That edge is at Γ, from a 2×2×2 mesh. Electrons that spread over more than a quarter of the atoms are the band's, and give no value. Atoms' shares and charges, lengths and harmonic wavenumbers are r²SCAN's. A free energy adds the ideal gas and three modes for each atom that comes or goes, and no other change in the film's vibrations or edges. To see whether the glass itself had relaxed, each full shell's form was undone, with any missing O put back in the best of up to 25 holes. A form one hop away wasn't, and may include such a gain. It's the end of one of the lowest few hops, and others may end lower. In, Ga and Zn count as bonded to O within 2.65, 2.35 and 2.5 Å, and to H within 2.45, 2.2 and 2.25. A bond to O is broken or made if it passes that by 0.15 Å on both sides. Coordinates are in Å from the O, the vacant site, the H or the middle of two H.", "film's_making": "The film is modelled by 8 cubic, periodic and stoichiometric cells of 168 atoms, with no surface and no hydrogen of their own. A learned potential cooled each from a melt, at 10 K/ps from 1,900 to 700 K, in a swollen box that it then released, which left it less dense, with wider voids. r²SCAN relaxed the cells to zero pressure, though a cube keeps a shear stress of about 1 GPa, and aged them: it put a vacancy (neutral, and +2) or a proton at each O, or a hydride beside each metal atom, relaxed, undid that and relaxed again, and kept any form that was over 0.04 eV lower with no O–O or metal–metal bond. A wider search can still find lower ones. A sputtered or ALD film isn't made so, and its structure may differ.", "known_errors": "At 34 sites r²SCAN's search was repeated with twice the effort and another seed. Of their 60 forms, 49 kept their energy within 0.05 eV. Seven came out lower, by up to 0.4 eV (about 30% of r²SCAN's gap), and four higher, by up to 0.75. Forms in five compositions were relaxed again in cells eight times as large, in r²SCAN at the lower cutoff and with no new search. Some bare vacancies then gave their electrons to the band, and fell by 0.4 to 1.5 eV (30% of r²SCAN's gap or more), so the small cell can hold forms that a film wouldn't. They were all three neutral ones whose filled level lay within 0.3 eV of the conduction edge, three of 13 from there to 0.7, and seven of nine at +1 within 0.6, but none of 13 deeper forms. With electrons kept at the defect, 39 levels moved by 0.05 eV (root mean square; 4% of that gap), and 81 formation energies by 0.06, but 20 others, in which more than five atoms move over 0.5 Å, by 0.18 (15%). At the same structures, 16 r²SCAN levels differed in VASP by 0.04 eV, and 40 formation energies by 0.07 (root mean squares; 3 and 5% of the gap). From each method's conduction edge, 29 levels lay on average 0.57 eV higher in r²SCAN than in the RPA with G₀W₀'s edge, and 0.40 higher in HSE06 (19 and 14% of G₀W₀'s gap). DD-PBE0's and HISS's differed from the RPA's by 2 and 5% of it (root mean squares), though their gaps are 17% wider. Those tests were made before starts that rearrange the film were added at −1. With about twice the starts, that form's energy then stayed within 0.05 eV at 11 of 16 sites, fell at two, by up to 0.7 eV (about half of r²SCAN's gap), and rose at three, by up to 0.5. In cells eight times as large, 20 forms with two electrons trapped beside one H were relaxed again too. Five of the nine whose filled level lay over r²SCAN's conduction edge or within 0.3 eV of it gave them to the band, but none of 11 deeper ones. With their electrons kept, their levels moved by 0.05 eV (root mean square; 3% of r²SCAN's gap). ", "lab_check": "We found no measured thermodynamic level or formation energy of this defect in an amorphous film, so those and their trends with composition are unchecked. In crystalline ZnO, r²SCAN makes H on an O site a shallow donor, as is observed. Five of hydrogen's harmonic wavenumbers in crystalline ZnO and In₂O₃ were 5.3% from measured ones in r²SCAN (root mean square, with the stretches' anharmonicity taken out), which just misses our bar of 5%. This defect's two were 8% low and 5% high. HSE06's gap of amorphous InGaZnO₄ is 21% under measured ones, and DD-PBE0's and HISS's are 8 to 9% over.", "cell": {"atoms": "In24 Ga24 Zn24 O96", "side_Å": 13.92, "film's_density_g/cm³": 4.75}, "site": "cell 1, site 143 (In3), an O that was chosen at random, apart from its cell's others", "that_O_in_the_perfect_film": {"its_metals_(and_how_many_O_each_has)": "In at 2.11 Å (5 O), In at 2.14 Å (5 O), In at 2.26 Å (5 O)", "Bader_charge_e": -1.26, "electron's_potential_energy_over_the_mean_at_O_eV": 0.49, "atoms_within_3.5_Å_xyz": "O 0.00 0.00 0.00; In -0.24 0.84 -1.91; In -0.94 1.13 1.55; In -1.38 -1.78 0.15; O -2.05 -0.58 1.67; O -1.79 -1.14 -1.88; Zn 2.61 1.48 -0.43; O 1.36 2.20 -1.60; O -2.19 2.45 0.42; O 0.45 -0.60 -3.27; O 0.37 2.88 1.85"}, "cell's_gap_eV": {"r²SCAN": 1.61, "HSE06": 2.76, "DD-PBE0": 4.31, "HISS": 3.64, "HSE06, relaxed": 2.82}, "calculated_static_permittivity_in_the_correction": 8.0, "charges": [{"charge": "+1", "starting_structures": "25", "hydrogen_is": "H on metal", "hydrogen": [{"nearest_O_Å": 2.695, "its_metals": "In at 1.92 Å (4 O), In at 1.97 Å (4 O)", "Bader_charge_e": -0.45}], "from_the_chosen_site_Å": 0.54, "film's_change": {"furthest_move": "In by 0.94 Å", "move_over_0.5_Å": "1 In", "bonds_made": "1 In–O"}, "atoms_within_3.5_Å_xyz": "H 0.00 0.00 0.00; In -0.15 0.42 -1.87; In -1.00 0.69 1.55; O -2.07 -1.03 1.38; O 1.49 1.71 -1.50; O -1.74 -1.51 -1.84; O -2.18 2.03 0.44; Zn 2.82 1.06 -0.36; O 0.39 2.32 1.96; O 0.54 -1.11 -3.08; O -1.49 1.97 -2.29; In -2.22 -2.54 0.00", "H's_wavenumbers_cm⁻¹": [1298, 805, 681], "formation_energy_eV": {"r²SCAN": 2.89, "HSE06": 2.9, "DD-PBE0": 3.48, "HISS": 3.29, "HSE06, relaxed": 2.94}, "of_which_the_images'_correction_in_r²SCAN_eV": 0.15, "a_lower_form_one_hop_away": {"hop": "from H on metal to a hydroxyl", "barrier_in_r²SCAN_eV": 1.53, "formation_energy_eV": {"r²SCAN": 2.59, "HSE06": 2.55, "DD-PBE0": 3.14, "HISS": 3.0, "HSE06, relaxed": 2.58}}, "to_add_for_a_free_energy_eV": {"for its H, against 0.05 bar of H₂": {"100 °C": 0.29, "250 °C": 0.41}, "note": "Those two gases can't be in equilibrium together. In H₂, water sets a far lower potential for O, which wasn't calculated."}}, {"charge": "0", "starting_structures": "9, of which 8 gave electrons to the conduction band", "hydrogen_is": "H on metal", "hydrogen": [{"nearest_O_Å": 2.396, "its_metals": "In at 1.76 Å (3 O), In at 2.37 Å (4 O)", "Bader_charge_e": -0.4}], "trapped_electrons": {"of_the_highest_filled_level": "Zn with 3 O has 29% (and gains 0.39 e), In with 4 O has 10% (and gains 0.26 e)", "closest_of_those_metals": "Zn–In at 2.80 Å, against 3.22 in the perfect film"}, "from_the_chosen_site_Å": 0.52, "film's_change": {"furthest_move": "O by 1.67 Å", "move_over_0.5_Å": "1 O", "bonds_broken": "1 Zn–O"}, "trapped_electrons'_Kohn–Sham_level_eV": {"r²SCAN": -0.27, "HSE06": -0.78, "DD-PBE0": -2.07, "HISS": -1.28, "HSE06, relaxed": -0.81}, "formation_energy_eV": {"r²SCAN": 4.75, "HSE06": 4.56, "DD-PBE0": 4.69, "HISS": 4.94, "HSE06, relaxed": 4.56}}, {"charge": "−1", "starting_structures": "69, of which 32 gave electrons to the conduction band, 7 trapped their charge elsewhere in the film and 4 went to another place or bonding", "hydrogen_is": "H on metal", "hydrogen": [{"nearest_O_Å": 2.722, "its_metals": "In at 1.78 Å (4 O)", "Bader_charge_e": -0.42}], "trapped_electrons": {"of_the_highest_filled_level": "In with 2 O has 49% (and gains 1.11 e)"}, "from_the_chosen_site_Å": 0.36, "film's_change": {"furthest_move": "In by 1.92 Å", "move_over_0.5_Å": "3 In, 5 O, 2 Zn and 1 Ga", "bonds_broken": "3 In–O", "bonds_made": "2 In–O, 2 Ga–O and 2 Zn–O"}, "atoms_within_3.5_Å_xyz": "H 0.00 0.00 0.00; In -0.50 0.86 -1.48; O -2.01 -1.05 -1.50; O -2.00 -0.40 1.84; In -1.95 -1.92 0.47; O 0.97 2.46 -0.84; Zn 2.48 1.60 -0.11; O 0.25 -0.54 -2.92; In -0.36 -0.01 3.22; In -0.63 -2.37 -2.46; O 0.22 2.54 2.35", "H's_wavenumbers_cm⁻¹": [1545, 639, 481], "trapped_electrons'_Kohn–Sham_level_eV": {"r²SCAN": -0.91, "HSE06": -1.52, "DD-PBE0": -2.79, "HISS": -1.97, "HSE06, relaxed": -1.72}, "formation_energy_eV": {"r²SCAN": 3.9, "HSE06": 3.54, "DD-PBE0": 3.24, "HISS": 3.98, "HSE06, relaxed": 3.43}, "to_add_for_a_free_energy_eV": {"note": "Those two gases can't be in equilibrium together. In H₂, water sets a far lower potential for O, which wasn't calculated."}}], "level_(+1/−1)_from_the_conduction_edge_eV": {"r²SCAN": 0.51, "HSE06": 0.32, "DD-PBE0": -0.12, "HISS": 0.35, "HSE06, relaxed": 0.25}, "that_level_with_the_lower_forms_one_hop_away_eV": {"r²SCAN": 0.65, "HSE06": 0.5, "DD-PBE0": 0.05, "HISS": 0.49, "HSE06, relaxed": 0.43}, "stable_charge_at_the_conduction_edge,_before_any_hop": {"r²SCAN": "+1", "HSE06": "+1", "DD-PBE0": "−1", "HISS": "+1", "HSE06, relaxed": "+1"}, "those_methods_agree_on_it": false, "formation_energy_of_this_site's_vacancy_with_no_H,_before_any_settling_elsewhere,_by_charge_eV": {"+2": {"r²SCAN": 3.18, "HSE06": 3.54, "DD-PBE0": 4.96, "HISS": 4.64}, "0": {"r²SCAN": 3.12, "HSE06": 2.92, "DD-PBE0": 2.97, "HISS": 3.16, "HSE06, relaxed": 2.92}}, "energy_of_filling_it_from_H₂,_for_each_H,_with_electrons_at_the_conduction_edge_eV": {"from charge 0 to +1": {"r²SCAN": -0.24, "HSE06": -0.02, "DD-PBE0": 0.51, "HISS": 0.13, "HSE06, relaxed": 0.02}, "from charge +2 to +1": {"r²SCAN": -0.29, "HSE06": -0.64, "DD-PBE0": -1.47, "HISS": -1.35}}, "notes": ["At charge 0, in r²SCAN, the highest filled level lies over the conduction edge or within 0.6 eV of it, so in a larger cell the band may take its electrons.", "At charge −1, a start whose charge was trapped further off, and so doesn't count as this defect's, lay 0.3 eV lower in the search.", "At charge −1, a start in which the vacancy or its H went to another place or bonding lay 1.1 eV lower in the search.", "In DD-PBE0, the other charge is the stable one after that hop."], "note_on_the_runs": "A run of rough relaxations has up to four, with the time of all and the steps of the longest.", "run_times": ["rough r²SCAN relaxations of a search, in our DFT code, 11 runs (168 atoms): 75 to 383 s each on 8 vCPUs (AMD EPYC).", "relaxations with a learned potential, and not DFT, 2 runs (168 atoms): 7 s each on one shared H100.", "rough r²SCAN relaxations of a search, in our DFT code, 32 runs (168 atoms): 222 to 3,793 s each on 4 vCPUs (AMD EPYC, Intel Xeon).", "r²SCAN relaxation and single point, in our DFT code, 3 runs (168 atoms): 307 to 443 s each on 8 vCPUs (AMD EPYC, Intel Xeon).", "single points in HSE06, DD-PBE0, HISS, with the search for lower states, in our DFT code, 2 runs (168 atoms): 44 to 47 s each on one H200.", "HSE06 relaxation and single point, in our DFT code, 2 runs (168 atoms): 23 to 27 s each on one H200.", "r²SCAN force constants by finite differences, in our DFT code, 3 runs (168 atoms): 286 to 612 s each on 8 vCPUs (AMD EPYC, Intel Xeon).", "single points in HSE06, DD-PBE0, HISS, with the search for lower states, in our DFT code, 2 runs (168 atoms): 49 to 143 s each on one H100.", "HSE06 relaxation and single point, in our DFT code, 2 runs (168 atoms): 27 to 59 s each on one H100.", "the molecule O₂ in each method, in our DFT code (2 atoms): 75 s on one H200.", "the molecule H₂ in each method, in our DFT code (2 atoms): 55 s on one H200.", "rough r²SCAN relaxations of a search, in our DFT code (168 atoms): 8 s on one H200.", "r²SCAN relaxation and single point, in our DFT code (168 atoms): 14 s on one H200.", "single points in r²SCAN, HSE06, DD-PBE0, HISS, with the search for lower states, in our DFT code (168 atoms): 162 s on one H200.", "single points in HSE06, with the search for lower states, in our DFT code (168 atoms): 43 s on one H200."]}